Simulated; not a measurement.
{"formula": "MgTiNi14", "space_group": "P4/mmm", "property": "electric field gradients and quadrupole couplings", "method": {"name": "r²SCAN", "program": "our DFT code", "known_error": "In our tests on 74 crystals, none a known magnet or with a U, 83 quadrupole couplings lay typically 10% from the measured ones, but small ones can be far off, and in four salts with nearly degenerate d orbitals Fe's Mössbauer splittings were mostly 1.6 to 3 times too large."}, "notes": ["The gradients are for atoms at rest. Vzz is the tensor's principal value of largest size. A coupling is the size of eQVzz/h, for the isotope's tabulated quadrupole moment Q (Stone, IAEA, INDC(NDS)-0833, 2021). A site's number counts its element's sites in the structure's order.", "The gradients are those of the magnetic state, whose order, uneven filling of the orbitals or slight distortion can give a site a gradient or an asymmetry that the structure's symmetry forbids. Where it makes a site's atoms differ, the largest is given. An NQR line leaves out the hyperfine field of that order, which would split it.", "The remaining notes are on the crystal's structure and ground state.", "r²SCAN can give a metal moments that are too large, or that the real one lacks, and can choose the wrong order."], "caution": "Some of these results are doubtful; see the notes after them.", "structure": {"cell": {"a": 4.994, "c": 7.09}, "sites": [["Mg", "1a", 0, 0, 0], ["Ti", "1c", 0.5, 0.5, 0], ["Ni", "1b", 0, 0, 0.5], ["Ni", "1d", 0.5, 0.5, 0.5], ["Ni", "2e", 0, 0.5, 0.5], ["Ni", "2f", 0, 0.5, 0], ["Ni", "8r", 0.2519, 0.2519, 0.2598]], "relaxed_in": "r²SCAN", "starting_structure": "a calculated one from the Alexandria database"}, "values": {"sites": {"Mg": {"Vzz_1e21_V_per_m2": 0.12, "asymmetry": 0.0, "isotope": "25Mg", "quadrupole_coupling_size_MHz": 0.579, "highest_NQR_line_MHz": 0.174}, "Ti": {"Vzz_1e21_V_per_m2": -1.03, "asymmetry": 0.0, "Vzz_axis": "along c", "isotope": "49Ti", "quadrupole_coupling_size_MHz": 6.13, "highest_NQR_line_MHz": 1.31}, "Ni1": {"Vzz_1e21_V_per_m2": -0.86, "asymmetry": 0.0, "isotope": "61Ni", "quadrupole_coupling_size_MHz": 3.38, "highest_NQR_line_MHz": 1.69}, "Ni2": {"Vzz_1e21_V_per_m2": 1.96, "asymmetry": 0.0, "isotope": "61Ni", "quadrupole_coupling_size_MHz": 7.66, "highest_NQR_line_MHz": 3.83}, "Ni3": {"Vzz_1e21_V_per_m2": 1.25, "asymmetry": 0.04, "isotope": "61Ni", "quadrupole_coupling_size_MHz": 4.9, "highest_NQR_line_MHz": 2.45}, "Ni4": {"Vzz_1e21_V_per_m2": 3.25, "asymmetry": 0.27, "isotope": "61Ni", "quadrupole_coupling_size_MHz": 12.7, "highest_NQR_line_MHz": 6.44}, "Ni5": {"Vzz_1e21_V_per_m2": -0.84, "asymmetry": 0.81, "isotope": "61Ni", "quadrupole_coupling_size_MHz": 3.29, "highest_NQR_line_MHz": 1.81}}}, "ground_state": {"method": "r²SCAN", "program": "our DFT code", "energy_above_hull_meV_per_atom": 51, "magnetic_order": "ferromagnetic"}, "notes_on_the_results": {"notes": ["The gradient at Ni1, Ni2, Ni3, Ni4 and Ni5 is less sure than the known error says. In our repeats of gradients over 0.3 × 10²¹ V/m² that passed our other checks, our DFT code's and VASP's sizes differed by over a quarter at 17 of 48 sites of Ni and 12 of 44 of Ir, against 4% of all others.", "At Mg, Ni1, Ni2, Ni3, Ni4 and Ni5, a coarser mesh of k-points may change the gradient by up to a quarter, or by 0.04 × 10²¹ V/m² where it is small.", "Where the asymmetry is near 1, Vzz's sign and axis say little."]}, "run_times": {"this_property": ["Our DFT code, r²SCAN single point with electric field gradients, 2 runs (16 atoms, spin-polarised): 58 s (490 k-points) and 2.0 min (1,134 k-points) on 16 vCPUs (Intel Xeon)."]}}